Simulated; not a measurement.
{"step": "Co(acac)* + H* → Co* + Hacac*", "abbreviations": {"Hacac": "acetylacetone (enol), C5H8O2", "acac": "acetylacetonate, C5H7O2"}, "face": "CoSi(100)", "about": "Part of a network of reactions for the thermal atomic layer deposition of CoSi on itself. The slab was cut from the crystal at rev-vdW-DF2's lattice (a = 4.419 Å), and is 7.5 Å thick, with its lowest 50% of atoms held and Co and Si outermost. In rev-vdW-DF2 it had the lowest surface energy, by only 1 to 3%, of 29 endings of 6 low-index faces that aren't polar, each in its smallest cell, at chemical potentials midway between those of the film's equilibria with its two neighbouring solids. In rev-vdW-DF2's tests of this slab with Cl, CO and an adatom, a finer k-mesh than the energies' moved an energy of adsorption by up to 0.008 eV (0.5%), a wider cell (where the site was the same) by 0.005 eV (0.3%), and more held layers by 0.01 eV (0.7%), where the percentages are of those energies' mean size. The clean slab has no moment in rev-vdW-DF2, but r²SCAN+rVV10 has a magnetic state that is 20 meV an atom lower, which isn't used.", "method": "Plane-wave PAW DFT in our DFT code. rev-vdW-DF2 made the structures and vibrations, from starts that learned potentials proposed, and r²SCAN+rVV10, optB88-vdW and RPBE are single points on those structures. optB88-vdW is close kin to rev-vdW-DF2, so their agreement shows little, and RPBE has no dispersion, so it binds large fragments too weakly. A star marks what is adsorbed. Each fragment is alone in its cell on a clean face, where a film that grows is crowded and rough. Energies are electronic, with no zero-point energy unless they say so. The slab is Co48Si48, with its lowest 48 atoms held, in a cell of 1.17 nm² by 27.5 Å, with a dipole correction. Its k-mesh is 2×2 shifted for structures and 3×3 for energies, which are extrapolated from a Gaussian smearing of 0.2 eV. Each energy had a search for lower electronic states. rev-vdW-DF2's also tested for a magnet, and the other methods have spin only where it found one. Wavenumbers are with the slab held still, so by the reduced mass the stretch of a bond to one of its atoms is too low, by up to about half where that atom is much the lighter. Reactants and products are each at their lowest found, and apart, from runs that aren't among those timed here. Atoms count as bonded within 1.22 times the sum of their covalent radii plus 0.1 Å, and hollows of different stacking aren't told apart.", "search": "The learned potential PET-MAD began 64 scans, and refined the lowest. Another learned potential climbed from 32 copies of the lowest tops. DFT tried 2 of the lowest paths, and a lower one may exist. Moves between sites and conformers are taken to be faster than the step. One calculator jumped between all these structures, which is the likely cause of any warning on its trajectory's energy.", "known_errors": ["Against 15 barriers of small molecules on Ru, Rh, Ir and NiAl, derived from measurements (three are those of functionals that match molecular beams, one of them RPBE), the mean absolute error was 0.41 eV (46% of the mean size) in rev-vdW-DF2, 0.50 (55%) in r²SCAN+rVV10, 0.35 (39%) in optB88-vdW and 0.16 (18%) in RPBE. On average rev-vdW-DF2 put the 7 from the gas 0.56 eV (77%) too low, the 5 splittings on the surface 0.29 eV (31%) too low and the 3 recombinations 0.28 eV (22%) too high. In rev-vdW-DF2, 29 differences between them of over 0.2 eV (0.87 on average) were 58% off, and 86% had the right sign. So rev-vdW-DF2 missed our pass mark (0.2 eV and 25%, with differences under 50% off and 85% right in sign). RPBE met it. Trends between faces are barely tested. No measured case had a halogen, a precursor or a large ligand, or was on Mo or a silicide.", "In all 26 whole reactions that were checked against tabulated enthalpies (of metal halides, carbonyls and RuO₄), all four methods put the way from the gaseous precursor to the film too far uphill, by a mean 1.6 to 1.9 eV a molecule (47% to 57% of the mean size). Their spread doesn't show this error, and how it's shared among the steps is unknown.", "A random 162 steps were searched again on PET-MAD alone, about three times as hard and from another seed. In rev-vdW-DF2 its top was over 0.1 eV lower (about 14% of a typical barrier) in 24, and that much higher in 11. Only 10 of the lower ones were converged saddles that lead to the products, and those were at most 0.5 eV lower.", "As a test of the program alone, VASP made r²SCAN+rVV10 single points on the same structures for 1099 steps of smaller fragments without spin. Its barriers differed from our DFT code's by a mean 0.004 eV (0.6% of their mean size), and by at most 0.03."], "outcome": "The top is a saddle that was converged on DFT's forces, with a negative curvature along its mode. DFT relaxations from its two sides gave the structures before and after it. Those could stop at 0.05 eV/Å, so either may be a shelf and no true minimum. It's the highest point of a path of several stages, not all of which DFT followed.", "top_above_the_reactants_eV": {"rev-vdW-DF2": 1.87, "r²SCAN+rVV10": 1.97, "optB88-vdW": 1.81, "RPBE": 1.79, "range": "0.18 eV, 10% of their mean size (0.16 eV without RPBE)"}, "reaction_energy_eV": {"rev-vdW-DF2": 0.77, "r²SCAN+rVV10": 0.99, "optB88-vdW": 0.8, "RPBE": 0.65, "range": "0.34 eV, 42% of their mean size (0.22 eV without RPBE)", "signs": "agree"}, "rates": {"about": "By transition-state theory, at kT/h over the highest in free energy of the top and the two sides, with no tunnelling, diffusion or count of equivalent paths. Where two fragments meet, a constant is per site, and is to be multiplied by both coverages. The adsorbate's atoms vibrate harmonically on a rigid slab, with imaginary modes and those under 50 cm⁻¹ raised to that, which understates the entropy of what is loosely bound.", "°C": [200, 300, 400], "forward": {"rev-vdW-DF2_zero_point_change_to_the_top_eV": 0.11, "rev-vdW-DF2_prefactor_over_the_top_at_300_°C_per_s": "3.7e+12", "log10_rate_constant_per_s": {"rev-vdW-DF2": [-8.5, -4.8, -2.2], "r²SCAN+rVV10": [-9.6, -5.7, -3.0], "optB88-vdW": [-7.9, -4.3, -1.8], "RPBE": [-7.7, -4.1, -1.6], "range": [1.9, 1.6, 1.4], "range_without_RPBE": [1.7, 1.4, 1.2]}}, "backward": {"rev-vdW-DF2_zero_point_change_to_the_top_eV": -0.02, "rev-vdW-DF2_prefactor_over_the_top_at_300_°C_per_s": "2.2e+12", "log10_rate_constant_per_s": {"rev-vdW-DF2": [0.9, 2.9, 4.3], "r²SCAN+rVV10": [2.0, 3.9, 5.2], "optB88-vdW": [1.8, 3.6, 5.0], "RPBE": [0.4, 2.5, 4.0], "range": [1.6, 1.4, 1.2], "range_without_RPBE": [1.1, 1.0, 0.9]}}}, "in_rev-vdW-DF2": {"apart": {"Co(acac)*": "Co to 3 Co and 2 Si; C to 1 Co (×2); O to 1 Si", "H*": "H to 1 Co and 1 Si", "Co*": "Co to 3 Co and 2 Si", "Hacac*": "C to 1 Co (×2); O to 1 Si"}, "along_the_path": {"before": {"eV_against_the_top_on_the_structures_mesh": -0.92, "parting_Co1–O15_Å": 1.96, "forming_O7–H16_Å": 0.98, "bonded": "Co to 2 Co and 2 Si; C to 1 Si; C to 1 Co"}, "top": {"eV_against_the_top_on_the_structures_mesh": 0.0, "parting_Co1–O15_Å": 2.06, "forming_O7–H16_Å": 0.98, "bonded": "Co to 2 Co and 3 Si; C to 1 Si; O to 1 Co; O to 1 Si"}, "after": {"eV_against_the_top_on_the_structures_mesh": -0.27, "parting_Co1–O15_Å": 3.27, "forming_O7–H16_Å": 0.98, "bonded": "Co to 3 Co and 2 Si; C to 1 Si; O to 1 Co; O to 1 Si"}}, "at_the_top": {"bonds_to_the_slab_Å": {"Co1–Si(s)": [2.15, 2.77, 2.82], "Co1–Co(s)": [2.51, 2.52], "C6–Si(s)": [2.01], "O7–Co(s)": [2.15], "O15–Si(s)": [1.89]}, "own_bonds_Å": {"C2–C6": 1.51, "Co1–O7": 2.18, "C6–O7": 1.52, "C6–C8": 1.49, "C8–C10": 1.36, "C10–C11": 1.49, "Co1–O15": 2.06, "C10–O15": 1.38}, "bader_charge_e": -1.1, "bader_charges_e": {"Co1": 0.23, "C2": 0.01, "C6": -0.15, "O7": -1.05, "C8": -0.06, "C10": 0.5, "C11": 0.03, "O15": -1.28}, "work_function_eV": {"clean": 4.79, "with_it": 3.81}, "d_band_centre_of_the_bonded_atoms_when_clean_eV": -1.05, "moment_of_the_cell_μB": 1.88, "largest_move_of_a_slab_atom_Å": 0.31, "wavenumbers_cm-1": "70i 94 104 110 146 181 201 215 220 235 244 260 275 282 344 366 393 465 531 561 663 663 765 848 922 996 1004 1012 1032 1108 1146 1228 1293 1345 1353 1394 1413 1426 1427 1576 2801 2899 2964 2974 3003 3033 3054 3581", "structure_Å": "Co1 0.00 0.00 1.20; C2 -1.52 -3.94 2.90; H3 -1.53 -3.58 3.95; H4 -2.54 -3.92 2.49; H5 -1.19 -4.99 2.91; C6 -0.58 -3.13 2.04; O7 -1.10 -1.70 2.01; C8 0.83 -3.13 2.54; H9 1.09 -4.03 3.11; C10 1.82 -2.20 2.44; C11 3.18 -2.40 3.03; H12 3.28 -3.39 3.49; H13 3.94 -2.32 2.22; H14 3.40 -1.61 3.76; O15 1.70 -0.98 1.81; H16 -1.86 -1.61 2.62; Si(s) -0.10 0.02 -0.95; Si(s) -0.57 2.53 0.09; Si(s) 2.49 -0.61 0.14; Co(s) 1.52 1.54 -0.07; Co(s) -1.63 -1.47 -0.06; Si(s) -0.54 -3.67 0.11"}}, "doubts": ["Some of these results are doubtful; see the notes after them."], "notes_on_the_results": {"doubts": ["Co(acac)* has a moment, but r²SCAN+rVV10 would make the whole slab a magnet. So that method ran without spin, and its energy includes rev-vdW-DF2's change with spin, of -0.03 eV.", "Co* has a moment, but r²SCAN+rVV10 would make the whole slab a magnet. So that method ran without spin, and its energy includes rev-vdW-DF2's change with spin, of -0.08 eV.", "The top has a moment, but r²SCAN+rVV10 would make the whole slab a magnet. So that method ran without spin, and its energy includes rev-vdW-DF2's change with spin, of -0.20 eV."]}, "run_times": ["a search for a fragment's poses with the learned potential PET-MAD (111 atoms): 1,325 s on 16 vCPUs (AMD EPYC).", "a search for a step's saddles with the learned potential PET-MAD (112 atoms): 6,654 s on 16 vCPUs (AMD EPYC).", "rev-vdW-DF2 search for a saddle and its ends in our DFT code, with the learned potential PET-MAD choosing the steps (112 atoms): 3,385 s on 16 vCPUs (AMD EPYC).", "rev-vdW-DF2 relaxation of a slab in our DFT code (96 atoms): 26 s on 16 vCPUs (AMD EPYC).", "rev-vdW-DF2 single point on a slab in our DFT code, with a search for lower electronic states, 3 runs (96 to 112 atoms): 41 to 657 s each on 16 vCPUs (AMD EPYC).", "r²SCAN+rVV10 single point on a slab in our DFT code, with a search for lower electronic states, 2 runs (96 to 112 atoms): 247 to 296 s each on 16 vCPUs (AMD EPYC).", "optB88-vdW single point on a slab in our DFT code, with a search for lower electronic states (96 atoms): 72 s on 16 vCPUs (AMD EPYC).", "RPBE single point on a slab in our DFT code, with a search for lower electronic states (96 atoms): 64 s on 16 vCPUs (AMD EPYC).", "searches for saddles and their ends with a learned potential, and not DFT (112 atoms): 20 s on one shared H100.", "rev-vdW-DF2 single point on a slab in our DFT code, with a search for lower electronic states (112 atoms): 529 s on 32 vCPUs (Intel Xeon).", "optB88-vdW single point on a slab in our DFT code, with a search for lower electronic states (112 atoms): 1,161 s on 32 vCPUs (AMD EPYC).", "RPBE single point on a slab in our DFT code, with a search for lower electronic states (112 atoms): 820 s on 32 vCPUs (Intel Xeon).", "rev-vdW-DF2 force constants of an adsorbate by finite differences in our DFT code, 3 runs (112 atoms): 1,168 to 1,895 s each on 16 vCPUs (AMD EPYC)."]}